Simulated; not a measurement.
{"formula": "NaFeVSe3", "space_group": "P2_1/m", "property": "band gap", "method": {"name": "HSE06, without phonons or spin–orbit coupling", "program": "The DFT code, with its own PAW data", "known_error": "In our tests on 44 magnetic insulators of 3d metals, HSE06 missed the measured gap, mostly an edge of absorption, by 0.7 eV on average, and was usually too wide."}, "notes": ["HSE06 can open a false gap in a magnetic chalcogenide, pnictide or intermetallic compound of V, Cr, Fe, Co or Ni that is really a metal, or make a real gap far too wide: in one of our tests three times the measured one.", "The remaining notes are on the crystal's structure and ground state.", "Without a U, r²SCAN can turn an insulating sulfide or selenide with moments into a metal, as r²SCAN did GaV₄S₈ in our tests, though most such metals had no gap in HSE06 either.", "r²SCAN can give a metal moments that are too large, or that the real one lacks, and can choose the wrong order."], "caution": "The crystal's structure or ground state is in some doubt; see the notes after the results.", "structure": {"cell": {"a": 7.822, "b": 3.657, "c": 9.291, "beta": 109.07}, "sites": [["Na", "2e", 0.2639, 0.25, 0.2398], ["Fe", "2e", 0.4176, 0.25, 0.9015], ["V", "2e", 0.8167, 0.25, 0.3377], ["Se", "2e", 0.4049, 0.25, 0.6433], ["Se", "2e", 0.7584, 0.25, 0.0424], ["Se", "2e", 0.9429, 0.25, 0.6326]], "relaxed_in": "r²SCAN", "starting_structure": "a calculated one from the Alexandria database"}, "values": {"band_gap_eV": 0.3, "gap_type": "between opposite spins", "least_direct_gap_eV": null}, "ground_state": {"method": "r²SCAN", "program": "dft", "energy_above_hull_meV_per_atom": 19, "band_gap_eV": 0.0, "magnetic_order": "ferrimagnetic", "kind_of_order_is_decided_in_this_method": false}, "notes_on_the_results": {"notes": ["The valence top is in the majority spin, and the conduction bottom in the other.", "By itself the majority spin has a gap of 1.32 eV, and the minority spin one of 0.58.", "The band edges were sought over the whole zone, but the least direct gap wasn't.", "HSE06's state is the lowest that the DFT code found in a search among other orbitals, spin states and valences, in the ground state's cell and magnetic order.", "It lies 5.2 meV per atom below the state that HSE06 reaches without a search, which has no gap.", "Its electrons have less symmetry than the structure, which wasn't relaxed in that state.", "A distortion would probably widen the gap.", "The search can miss a lower state, and doesn't try orders of the charges or orbitals that need a larger cell.", "The gap is from a k-mesh of 70 points, and changes by under 1% on one of 210.", "The remaining notes are on the crystal's structure and ground state.", "The magnetic order is undecided, since the lowest states are too close to rank with confidence."]}, "run_times": {"this_property": ["HSE06 single point (12 atoms, 70 k-points, spin-polarised): 44 s on 16 vCPUs (Intel Xeon).", "HSE06 search for a lower state of the electrons (12 atoms, 70 k-points, spin-polarised): 9.1 min on 16 vCPUs (Intel Xeon).", "HSE06 single point with a search for the band edges (12 atoms, 70 k-points, spin-polarised): 54 s on 16 vCPUs (Intel Xeon).", "HSE06 single point with a search for the band edges, on a denser k-mesh (12 atoms, 210 k-points, spin-polarised): 3.6 min on 16 vCPUs (Intel Xeon).", "Together these used 3.8 vCPU-hours."]}}